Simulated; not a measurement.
{"formula": "Cr3PtP4", "space_group": "Pm", "property": "electric field gradients and quadrupole couplings", "method": {"name": "r²SCAN", "program": "dft", "known_error": "In our tests on 74 crystals, none a known magnet or with a U, 83 quadrupole couplings lay typically 10% from the measured ones, but small ones can be far off, and in four salts with nearly degenerate d orbitals Fe's Mössbauer splittings were mostly 1.6 to 3 times too large."}, "notes": ["The gradients are for atoms at rest. Vzz is the tensor's principal value of largest size. A coupling is the size of eQVzz/h, for the isotope's tabulated quadrupole moment Q (Stone, IAEA, INDC(NDS)-0833, 2021). A site's number counts its element's sites in the structure's order.", "Spin–orbit coupling is left out, which can move the gradients at and beside Pt. In our tests it moved some heavy elements' by next to nothing, and Bi's in Bi₂Se₃ by over half.", "The gradients are those of the magnetic state, whose order, uneven filling of the orbitals or slight distortion can give a site a gradient or an asymmetry that the structure's symmetry forbids. Where it makes a site's atoms differ, the largest is given. An NQR line leaves out the hyperfine field of that order, which would split it.", "The remaining notes are on the crystal's structure and ground state.", "r²SCAN puts the magnetic metals Cr, Fe and Co too low in energy beside many of their compounds, so one that has been made can seem unstable, most of all where that element is among its competing phases.", "r²SCAN can give a metal moments that are too large, or that the real one lacks, and can choose the wrong order.", "r²SCAN's large moments on Cr made several metals' volumes over 5% too large in our tests."], "caution": "Some of these results are doubtful; see the notes after them.", "values": {"sites": {"Cr1": {"Vzz_1e21_V_per_m2": -3.12, "asymmetry": 0.16, "Vzz_axis": "at 50° to its shortest bond (to P)", "isotope": "53Cr", "quadrupole_coupling_size_MHz": 11.3, "highest_NQR_line_MHz": 5.68}, "Cr2": {"Vzz_1e21_V_per_m2": -2.01, "asymmetry": 0.03, "Vzz_axis": "at 20° to its shortest bond (to P)", "isotope": "53Cr", "quadrupole_coupling_size_MHz": 7.27, "highest_NQR_line_MHz": 3.64}, "Cr3": {"Vzz_1e21_V_per_m2": -2.23, "asymmetry": 0.06, "Vzz_axis": "towards a neighbouring P", "isotope": "53Cr", "quadrupole_coupling_size_MHz": 8.11, "highest_NQR_line_MHz": 4.05}, "Pt": {"Vzz_1e21_V_per_m2": null}, "P1": {"Vzz_1e21_V_per_m2": -6.94, "asymmetry": 0.29}, "P2": {"Vzz_1e21_V_per_m2": -2.72, "asymmetry": 0.59}, "P3": {"Vzz_1e21_V_per_m2": 7.56, "asymmetry": 0.24}, "P4": {"Vzz_1e21_V_per_m2": 3.02, "asymmetry": 0.22}}}, "structure": {"cell": {"a": 5.372, "b": 3.475, "c": 5.988, "beta": 90.5}, "sites": [["Cr", "1a", 0, 0, 0], ["Cr", "1a", 0.4998, 0, 0.0855], ["Cr", "1b", 0.519, 0.5, 0.4859], ["Pt", "1b", 0.017, 0.5, 0.5888], ["P", "1a", 0.3225, 0, 0.7172], ["P", "1a", 0.8052, 0, 0.3609], ["P", "1b", 0.2253, 0.5, 0.1975], ["P", "1b", 0.6879, 0.5, 0.8705]], "relaxed_in": "r²SCAN", "starting_structure": "a guess, made by putting other elements into another crystal's structure, and relaxing or resizing it with learned potentials"}, "ground_state": {"method": "r²SCAN", "program": "dft", "energy_above_hull_meV_per_atom": 122, "magnetic_order": "ferrimagnetic"}, "notes_on_the_results": {"notes": ["In 10²¹ V/m², Vzz comes out as −6.76 (asymmetry 0.85) at Pt. That isn't given as a value, since it's what is left of large parts that cancel, on which our codes have disagreed.", "By Löwdin's projections, Cr1's d orbitals hold 5.07 electrons, and dxy + dx²−y² − (dxz + dyz)/2 − dz² is −0.03, with z along the axis of Vzz; Cr2's d orbitals hold 5.27 electrons, and dxy + dx²−y² − (dxz + dyz)/2 − dz² is −0.09, with z along the axis of Vzz; Cr3's d orbitals hold 5.13 electrons, and dxy + dx²−y² − (dxz + dyz)/2 − dz² is −0.05, with z along the axis of Vzz. These counts move charge from anions to cations, so they compare only between sites with like neighbours, and to about 0.03 electron. A positive imbalance makes Vzz more positive, but uneven p orbitals, which aren't counted, often outweigh it.", "At P1, P2, P3 and P4, a coarser mesh of k-points may change the gradient by up to a quarter, or by 0.04 × 10²¹ V/m² where it is small.", "Where the asymmetry is near 1, Vzz's sign and axis say little."]}, "run_times": {"this_property": ["r²SCAN single point with electric field gradients, 2 runs (8 atoms, spin-polarised): 2.2 min (1,620 k-points) and 5.0 min (3,520 k-points) on 16 vCPUs (Intel Xeon).", "r²SCAN single point (8 atoms, 792 k-points, spin-polarised): 44 s on 16 vCPUs (AMD EPYC).", "Together these used 2.1 vCPU-hours."]}}